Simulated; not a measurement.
{"material": "amorphous Hf₄₈Nb₂₂La₂₀Ti₁₀ oxide", "nominal_atomic_percent": {"Hf": 15.95, "La": 6.64, "Nb": 7.31, "O": 66.78, "Ti": 3.32}, "how_its_cells_were_made": "The learned potential PET-MAD-S 1.6 cooled 6 melts of about 100 atoms (starting temperature 3900 to 4500 K) at 87 to 99 K/ps, with its pressure corrected to DFT's, to 45% of their starting temperature, and then to 300 K in a few ps. VASP, in r²SCAN+rVV10 without spin, then relaxed each glass's atoms and volume at 0 K. Springs kept the hot anions from pairing. So fast a quench leaves more disorder than a real glass has, and the composition may really crystallise or unmix.", "cell": "Number 3 of 6. One cell's values scatter about the glass's.", "atoms_in_the_cell": {"Hf": 16, "La": 7, "Nb": 7, "O": 68, "Ti": 4}, "structure": {"method": "A learned potential's quench, last relaxed in r²SCAN+rVV10 by our DFT code.", "cubic_cell_side_angstrom": 11.039, "positions_angstrom": {"Hf": [[7.41, 6.47, 7.0], [2.91, 1.37, 3.55], [4.08, 6.76, 0.55], [6.21, 9.29, 0.07], [6.69, 2.8, 7.44], [3.77, 1.49, 6.71], [0.53, 1.82, 5.68], [2.01, 7.16, 8.49], [5.18, 3.84, 4.6], [4.75, 6.98, 5.7], [9.42, 8.54, 1.7], [5.58, 3.44, 1.43], [4.1, 1.0, 10.86], [2.68, 3.97, 9.53], [9.03, 3.82, 5.26], [10.19, 1.16, 2.76]], "La": [[7.04, 6.41, 3.17], [6.33, 9.94, 7.69], [1.48, 9.93, 0.86], [7.17, 5.64, 10.33], [1.89, 5.05, 5.56], [10.19, 4.85, 8.3], [1.66, 9.37, 4.94]], "Nb": [[4.43, 9.34, 2.79], [2.21, 10.38, 8.42], [9.49, 8.5, 9.03], [6.72, 0.88, 4.46], [8.65, 8.91, 5.2], [9.54, 1.11, 8.25], [10.49, 2.55, 10.95]], "O": [[9.77, 4.39, 10.74], [8.92, 1.49, 10.4], [1.43, 2.89, 2.91], [2.18, 8.77, 9.76], [6.27, 5.44, 5.51], [7.69, 9.09, 9.53], [7.71, 9.39, 1.26], [3.0, 1.36, 1.47], [5.5, 5.44, 1.02], [9.67, 2.9, 1.71], [3.96, 5.44, 4.55], [0.2, 1.12, 0.92], [10.4, 9.3, 5.37], [10.83, 2.38, 8.97], [0.39, 8.0, 1.83], [4.85, 3.29, 6.54], [10.14, 10.33, 8.67], [6.47, 4.08, 3.07], [2.91, 7.95, 1.73], [7.65, 10.52, 5.46], [10.07, 8.58, 10.76], [8.88, 7.94, 3.56], [2.3, 0.29, 10.11], [7.16, 3.43, 0.1], [1.56, 0.65, 7.19], [10.04, 0.83, 6.54], [11.02, 3.75, 6.12], [2.49, 2.62, 5.37], [8.58, 6.66, 8.82], [1.33, 3.43, 10.92], [3.94, 3.25, 0.04], [8.97, 4.85, 3.51], [3.93, 3.38, 2.78], [5.85, 1.48, 0.89], [3.96, 10.71, 7.99], [10.02, 2.31, 4.4], [1.87, 8.89, 7.26], [8.06, 1.01, 3.24], [0.26, 5.3, 2.07], [9.07, 5.61, 6.24], [8.47, 8.41, 7.06], [1.52, 5.04, 8.19], [7.21, 2.75, 5.28], [5.69, 7.56, 7.41], [3.09, 6.68, 6.8], [8.6, 6.39, 1.28], [5.78, 0.93, 6.5], [2.72, 5.41, 1.51], [5.02, 1.77, 4.11], [10.2, 10.24, 2.34], [6.88, 4.78, 8.1], [5.73, 10.46, 3.46], [5.79, 2.39, 9.22], [4.06, 8.4, 4.45], [2.75, 10.29, 2.91], [0.86, 0.65, 4.04], [11.04, 7.29, 8.48], [3.25, 0.17, 5.23], [3.2, 6.02, 9.87], [7.65, 0.95, 8.32], [5.47, 7.97, 1.9], [3.15, 2.44, 8.47], [6.88, 7.78, 5.14], [5.5, 7.58, 10.37], [8.76, 3.03, 7.37], [1.47, 6.92, 4.17], [4.38, 10.13, 0.83], [5.86, 10.98, 9.99]], "Ti": [[1.5, 6.72, 2.39], [9.64, 4.85, 1.77], [6.98, 1.67, 10.37], [2.42, 3.52, 1.59]]}}, "density": {"method": "The volume that VASP's r²SCAN+rVV10 gave after the learned potential's quench.", "known_error": "It was 4% from the measured density (root mean square) in 45 oxide glasses and dense films.", "g_per_cm3": 7.11}, "thermal_conductivity": {"method": "Calculated by the harmonic theory of Allen and Feldman, in r²SCAN+rVV10 without spin, by our plane-wave PAW DFT code. That relaxed the cell's atoms again at its volume, to 0.003 eV/Å, and found its force constants by perturbation theory, at 500 eV and Γ. They were interpolated to 4×4×4 wavevectors, with the long-ranged forces of the Born charges. A mode's diffusivity sums its couplings to the others by the heat flux, and we gave that sum's delta function a Gaussian's standard deviation of 1.1 meV, which is four spacings of the lower half of the modes. The modes have Bose–Einstein statistics, and the structure is frozen at every temperature. Anharmonicity, the long free paths of sound waves, any electrons' heat and a film's interfaces are left out.", "known_error": "It usually reads low, and it failed its check on films. For about 55 bulk oxide glasses at room temperature, it gave a median 0.8 of the measured value, and 0.65 to 1.1 for eight in ten. About a quarter of those were measured as diffusivities, which we multiplied by our own heat capacities. For 19 oxide and nitride films the median was 0.8 too, but that range was 0.5 to 1.6, and it predicted the changes between one laboratory's films no better than assuming none. In–Zn and In–Ga–Zn oxides read 0.45 to 0.75, and no oxide of Hf or Zr could be checked. Other temperatures are nearly unchecked, and the cold values can be much lower still, as Si₃N₄'s was at 100 K.", "at_300_k_w_per_m_k": 0.837, "along_x_y_and_z_at_300_k_w_per_m_k": [0.833, 0.861, 0.817], "by_temperature_w_per_m_k": {"100 K": 0.416, "150 K": 0.575, "200 K": 0.692, "250 K": 0.777, "300 K": 0.837, "400 K": 0.912, "500 K": 0.954, "600 K": 0.98}}, "dielectric_response": {"method": "Perturbation theory in r²SCAN+rVV10 by our DFT code, on a shifted 2×2×2 mesh, with the ions' part from the harmonic modes at Γ. One soft mode can dominate that part in a cell.", "known_error": "These weren't themselves checked against measurements. In 356 oxide cells both constants were a median 2% above those of a method in VASP, whose static constant erred by about 25% against measured oxides. That one was 1.6 to 1.8 times too high for five of nine films with much La or Zr, and only 0.4 to 0.6 of the four highest measured constants, those of Nb₂O₅, SrTa₂O₆, LaLuO₃ and a bismuth borate.", "electronic_dielectric_constant": 4.56, "static_dielectric_constant": 23.9, "mean_born_charges_e": {"Hf": 5.08, "La": 4.38, "Nb": 6.02, "O": -2.54, "Ti": 4.63}}, "run_times": ["r²SCAN+rVV10 relaxation, perturbation theory with a field and Allen–Feldman sums in our DFT code (102 atoms): 760 s on 16 vCPUs (AMD EPYC)."]}